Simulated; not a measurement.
{"formula": "Na2BeSnCl6", "space_group": "R3", "property": "refractive index and optical absorption", "method": {"name": "r²SCAN+rVV10 by independent particles, moved to HSE06's gap, without excitons, local fields, phonons or spin–orbit coupling", "program": "dft", "known_error": "In our tests on 54 crystals with direct gaps over 1.2 eV, it missed the refractive index measured below the gap by 3% on average, while Abbe numbers were about a quarter too high, and absorption near the edge was often only half the measured."}, "notes": ["The onsets rest on HSE06's gap, which is too narrow in such halides, and leave out excitons, which lower a real edge and so take back part of that error. In our tests on five, that gap lay from 1.5 eV under the measured edge of absorption to 0.3 above it.", "Coordinates of k are in the reciprocal axes of the conventional cell.", "The remaining notes are on the crystal's structure and ground state.", "The gap of a halide in r²SCAN+rVV10 is typically 25 to 35% too narrow, by our tests."], "values": {"refractive_index_at_long_wavelengths": 1.76, "electronic_permittivity": 3.11, "refractive_index_at_589_nm": 1.8, "refractive_index_at_589_nm_by_polarisation": {"across c": 1.82, "along c": 1.76}, "birefringence_at_long_wavelengths": 0.054, "birefringence_at_589_nm": 0.059, "abbe_number": 26, "onset_of_direct_absorption_at_1_per_μm_eV": 4.96, "onset_above_band_gap_eV": 0.05, "onset_of_direct_absorption_at_10_per_μm_eV": 5.0, "direct_absorption_at_589_nm_per_μm": 0, "efficiency_of_an_ideal_solar_cell_0.5_μm_thick_by_direct_absorption_percent": 0.0}, "structure": {"cell": {"a": 6.632, "c": 19.976}, "sites": [["Na", "3a", 0, 0, 0], ["Na", "3a", 0, 0, 0.4955], ["Be", "3a", 0, 0, 0.2539], ["Sn", "3a", 0, 0, 0.8095], ["Cl", "9b", 0.0085, 0.6757, 0.4114], ["Cl", "9b", 0.0353, 0.3075, 0.254]], "relaxed_in": "r²SCAN+rVV10", "starting_structure": "a calculated one from the Alexandria database"}, "ground_state": {"method": "r²SCAN+rVV10", "program": "dft", "energy_above_hull_meV_per_atom": 71, "magnetic_order": "none"}, "notes_on_the_results": {"notes": ["Every transition is moved up by 0.54 eV, which makes the least direct gap 4.96 eV, as in HSE06. The band gap in HSE06 is 4.91 eV, and without phonons nothing is absorbed between the two.", "The transition across r²SCAN+rVV10's least direct gap, at the zone-boundary point k = (0, 0, 1.5), is allowed: its Kane energy 2|p|²/m is 1.55 eV, as a mean over polarisations (0.00 across c and 4.6 along c).", "The polarisations' onsets lie close together: their spread, from where one reaches 1 per μm to where all do, is 0.01 eV.", "Up to 12 eV, the mean ε₂, smoothed by 0.1 eV, has peaks of 5.5 at 5.4 eV, 3.7 at 7.4 eV, 2.9 at 8.6 eV and 4.6 at 11.2 eV."]}, "run_times": {"this_property": ["HSE06 single point with band energies (10 atoms, 25 k-points, bands at 6 k-points): 24 s on 16 vCPUs (Intel Xeon).", "r²SCAN+rVV10 single point with independent-particle optics (10 atoms, 81 k-points, 85 bands, k·p interpolation between the k-points): 67 s on 4 vCPUs (Intel Xeon).", "r²SCAN+rVV10 single point with independent-particle optics (10 atoms, 81 k-points, 1 k-point for the optics, 24 empty bands): 84 s on 4 vCPUs (Intel Xeon).", "Together these used 16 vCPU-minutes."]}}